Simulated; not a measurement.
{"series": "RuO(tmm)* → RuO* + tmm* (tmm is trimethylenemethane, C4H6), on the clean faces of conductors", "what_changes": "the face", "about": "These values are gathered from the members' own records, and the series may have further members that aren't given here. A pair of members is compared in the methods that have both. The methods disagree on it if two put it in opposite orders, each by more than any stated margin, and it's otherwise too close to tell if one is within that margin. Signs are counted likewise. A percentage is null where the mean size is within the margin. Agreement between methods doesn't show that they're right.", "quantities": [{"quantity": "the reaction's energy, in eV", "methods_and_checks": ["Plane-wave PAW DFT. rev-vdW-DF2 made the structures and vibrations, from starts that learned potentials proposed, and r²SCAN+rVV10, optB88-vdW and RPBE are single points on those structures. optB88-vdW is close kin to rev-vdW-DF2, so their agreement shows little, and RPBE has no dispersion, so it binds large fragments too weakly. A star marks what is adsorbed. Each fragment is alone in its cell on a clean face, where a film that grows is crowded and rough. Energies are electronic, with no zero-point energy unless they say so. Against 9 binding energies of H, O and small molecules on Ru, Rh and Ir, derived from measurements, the mean absolute error was 0.33 eV (29% of the mean size) in rev-vdW-DF2, 0.49 (43%) in r²SCAN+rVV10, 0.33 (29%) in optB88-vdW and 0.29 (25%) in RPBE. In rev-vdW-DF2, all of them were too strong. RPBE's error is mostly that of NH₃ and two alkanes, which it binds too weakly or not at all. In rev-vdW-DF2, 7 differences between them of over 0.2 eV (0.61 on average) were 25% off, and 100% had the right sign. So rev-vdW-DF2 missed our pass mark (0.2 eV and 25%, with differences under 50% off and 85% right in sign). Trends between faces are barely tested. No measured case had a halogen, a precursor or a large ligand, or was on Mo or a compound. In all 26 whole reactions that were checked against tabulated enthalpies (of metal halides, carbonyls and RuO₄), all four methods put the way from the gaseous precursor to the film too far uphill, by a mean 1.6 to 1.9 eV a molecule (47% to 57% of the mean size). Their spread doesn't show this error, and how it's shared among the steps is unknown."], "members": [{"member": "Ru(0001)", "rev-vdW-DF2": 0.02, "r²SCAN+rVV10": 0.16, "optB88-vdW": -0.12, "RPBE": -0.36}, {"member": "Ru(10-11)", "rev-vdW-DF2": 0.08, "r²SCAN+rVV10": 0.1, "optB88-vdW": 0.09, "RPBE": 0.15}, {"member": "Ru(10-15)", "rev-vdW-DF2": -0.06, "r²SCAN+rVV10": -0.03, "optB88-vdW": -0.11, "RPBE": -0.11}], "agreement": {"margin": 0.05, "all methods but RPBE": {"on_each_member's_sign": {"agree": 1, "disagree": 1, "too_close_to_tell": 1}, "on_each_pair's_order": {"agree": 1, "disagree": 1, "too_close_to_tell": 1}}, "all methods": {"on_each_member's_sign": {"agree": 1, "disagree": 1, "too_close_to_tell": 1}, "on_each_pair's_order": {"agree": 1, "disagree": 2}}, "r²SCAN+rVV10 against rev-vdW-DF2": {"on_each_member's_sign": {"agree": 1, "disagree": 0, "too_close_to_tell": 2}, "on_each_pair's_order": {"agree": 2, "disagree": 1}, "mean_difference": 0.0633, "mean_absolute_difference_as_percent_of_the_mean_size": 118.8, "mean_absolute_difference_in_changes_between_members_as_percent_of_their_mean_size": 85.7}, "optB88-vdW against rev-vdW-DF2": {"on_each_member's_sign": {"agree": 2, "disagree": 0, "too_close_to_tell": 1}, "on_each_pair's_order": {"agree": 2, "disagree": 0, "too_close_to_tell": 1}, "mean_difference": -0.06, "mean_absolute_difference_as_percent_of_the_mean_size": 125.0, "mean_absolute_difference_in_changes_between_members_as_percent_of_their_mean_size": 107.1}, "RPBE against rev-vdW-DF2": {"on_each_member's_sign": {"agree": 2, "disagree": 0, "too_close_to_tell": 1}, "on_each_pair's_order": {"agree": 2, "disagree": 1}, "mean_difference": -0.12, "mean_absolute_difference_as_percent_of_the_mean_size": 312.5, "mean_absolute_difference_in_changes_between_members_as_percent_of_their_mean_size": 321.4}}}, {"quantity": "the barrier, as the rise from the reactants to the highest of them, the top and the products, in eV", "methods_and_checks": ["Plane-wave PAW DFT. rev-vdW-DF2 made the structures and vibrations, from starts that learned potentials proposed, and r²SCAN+rVV10, optB88-vdW and RPBE are single points on those structures. optB88-vdW is close kin to rev-vdW-DF2, so their agreement shows little, and RPBE has no dispersion, so it binds large fragments too weakly. A star marks what is adsorbed. Each fragment is alone in its cell on a clean face, where a film that grows is crowded and rough. Energies are electronic, with no zero-point energy unless they say so. Against 15 barriers of small molecules on Ru, Rh, Ir and NiAl, derived from measurements (three are those of functionals that match molecular beams, one of them RPBE), the mean absolute error was 0.41 eV (46% of the mean size) in rev-vdW-DF2, 0.50 (55%) in r²SCAN+rVV10, 0.35 (39%) in optB88-vdW and 0.16 (18%) in RPBE. On average rev-vdW-DF2 put the 7 from the gas 0.56 eV (77%) too low, the 5 splittings on the surface 0.29 eV (31%) too low and the 3 recombinations 0.28 eV (22%) too high. In rev-vdW-DF2, 29 differences between them of over 0.2 eV (0.87 on average) were 58% off, and 86% had the right sign. So rev-vdW-DF2 missed our pass mark (0.2 eV and 25%, with differences under 50% off and 85% right in sign). RPBE met it. Trends between faces are barely tested. No measured case had a halogen, a precursor or a large ligand, or was on Mo or a silicide. In all 26 whole reactions that were checked against tabulated enthalpies (of metal halides, carbonyls and RuO₄), all four methods put the way from the gaseous precursor to the film too far uphill, by a mean 1.6 to 1.9 eV a molecule (47% to 57% of the mean size). Their spread doesn't show this error, and how it's shared among the steps is unknown."], "members": [{"member": "Ru(0001)", "rev-vdW-DF2": 0.72, "r²SCAN+rVV10": 0.87, "optB88-vdW": 0.59, "RPBE": 0.46}, {"member": "Ru(10-11)", "note": "The reactants are still whole on both sides of this saddle, so it only changes how they're bound.", "rev-vdW-DF2": 0.65, "r²SCAN+rVV10": 0.7, "optB88-vdW": 0.63, "RPBE": 0.64}, {"member": "Ru(10-15)", "rev-vdW-DF2": 0.64, "r²SCAN+rVV10": 0.73, "optB88-vdW": 0.62, "RPBE": 0.56}], "agreement": {"margin": 0.05, "all methods but RPBE": {"on_each_member's_sign": {"agree": 3, "disagree": 0}, "on_each_pair's_order": {"agree": 0, "disagree": 0, "too_close_to_tell": 3}}, "all methods": {"on_each_member's_sign": {"agree": 3, "disagree": 0}, "on_each_pair's_order": {"agree": 0, "disagree": 2, "too_close_to_tell": 1}}, "r²SCAN+rVV10 against rev-vdW-DF2": {"on_each_member's_sign": {"agree": 3, "disagree": 0}, "on_each_pair's_order": {"agree": 2, "disagree": 0, "too_close_to_tell": 1}, "mean_difference": 0.0967, "mean_absolute_difference_as_percent_of_the_mean_size": 14.4, "mean_absolute_difference_in_changes_between_members_as_percent_of_their_mean_size": 125.0}, "optB88-vdW against rev-vdW-DF2": {"on_each_member's_sign": {"agree": 3, "disagree": 0}, "on_each_pair's_order": {"agree": 0, "disagree": 0, "too_close_to_tell": 3}, "mean_difference": -0.0567, "mean_absolute_difference_as_percent_of_the_mean_size": 8.5, "mean_absolute_difference_in_changes_between_members_as_percent_of_their_mean_size": 137.5}, "RPBE against rev-vdW-DF2": {"on_each_member's_sign": {"agree": 3, "disagree": 0}, "on_each_pair's_order": {"agree": 0, "disagree": 2, "too_close_to_tell": 1}, "mean_difference": -0.117, "mean_absolute_difference_as_percent_of_the_mean_size": 17.4, "mean_absolute_difference_in_changes_between_members_as_percent_of_their_mean_size": 312.5}}}]}